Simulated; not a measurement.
{"formula": "Ru", "space_group": "P6_3/mmc", "property": "barrier to an atom's migration", "of": {"atom": "Ru", "mechanism": "vacancy", "path": "the easiest"}, "method": {"name": "r²SCAN in a supercell, on paths from nudged elastic bands in the learned potential PET-MAD", "program": "The DFT code, with UPET 0.3.1 and ASE 3.30 for the paths"}, "notes": ["The barrier is the least energy, above the lowest form of one isolated vacancy, at which the hops that were found join into an endless path. The energy to make the vacancy, its binding to other defects, and zero-point motion are left out.", "The supercell has 48 atoms and repeats every 8.5 Å, with the crystal's lattice held. The vacancy is neutral, since the crystal is a metal.", "The potential's own values and the size corrections come from structures that the learned potential PET-MAD relaxed and DFT didn't. The potential was trained on r²SCAN.", "Each energy has its own size correction, for the strain between the defect and its periodic copies, which the potential finds in a cell of 288 atoms.", "Fixed settings of the search for hops, unless a run says otherwise: BFGS relaxes the defect's forms to 0.015 eV/Å or for 150 steps, whichever comes first. A band starts with 5 to 9 images between its ends, and has springs of 1 eV/Å² and the improved tangent. FIRE moves it to 0.3 eV/Å or for 25 steps, and then, with its top image climbing and looser limits for the others, to 0.04 eV/Å or for 80 steps. A band that passes a resting place is split there. A top image that hasn't settled is then moved on its own, by BFGS. A hop is given up if its ends relax to other places, if over 0.12 eV/Å is left on its top image, or if an atom jumps over 2.2 Å between images. In a larger cell BFGS relaxes each form and saddle to 0.01 eV/Å or for 110 steps, with a saddle kept from moving along its band. Any band still running 120 minutes into the search is stopped, and so is any relaxation at 180 minutes.", "Fixed settings of DFT's correction of a hop: it takes up to 10 quasi-Newton steps, which start from the potential's force constants and move no atom over 0.2 Å. They end once the next is predicted to change the energy by under 0.02 eV, or 0.06 after the last that is allowed, and that change is added. A saddle whose first forces reach 0.15 eV/Å (rms) is also tested by a step off it."], "caution": "Some of these results are doubtful; see the notes after them.", "values": {"barrier_eV": 2.36, "path_crosses_the_crystal": "in the ab plane", "hops_calculated_in_DFT": [{"between": "two Ru sites", "length_Å": 2.7, "direction": "along a", "saddle_above_the_lowest_form_eV": 2.36}, {"between": "two Ru sites", "length_Å": 2.64, "saddle_above_the_lowest_form_eV": 2.4}], "neighbours_of_the_moving_atom": {"at_the_limiting_saddle": "4 Ru at 2.38 to 2.54 Å", "nearest_other_atom_there": "Ru at 2.82 Å", "nearest_Ru_there_had_they_not_moved": "2.18 to 2.50 Å", "nearest_Ru_when_it_is_on_its_lattice_site": "12 at 2.64 to 2.70 Å"}, "size_correction_in_the_barrier_eV": 0.01, "by_the_learned_potential_alone": {"barrier_eV": 2.02, "energies_along_the_limiting_hop_without_size_correction_eV": [0.0, 0.61, 1.65, 2.01, 1.65, 0.6, 0.0], "limiting_hop_bows_by_Å": 0.2}}, "structure": {"cell": {"a": 2.704, "c": 4.261}, "sites": [["Ru", "2c", "1/3", "2/3", 0.25]], "relaxed_in": "r²SCAN", "starting_structure": "a measured one from the Crystallography Open Database"}, "ground_state": {"method": "r²SCAN", "program": "dft", "energy_above_hull_meV_per_atom": 0, "magnetic_order": "none"}, "notes_on_the_results": {"notes": ["On the potential's vacancy and saddle, r²SCAN found forces of 0.16 eV/Å (rms). Relaxing them in r²SCAN moved atoms by up to 0.03 Å. That took 1 step for the vacancy and 1 step for the saddle.", "Joining hops into one network in all three directions takes 2.40 eV, by a calculation that rests partly on structures which only the potential relaxed.", "In the supercell the potential has 2.01 eV for the saddle that limits its own easiest path, and on the same structures, with no atom moved, a second potential, PET-OMat, has 2.36 eV.", "The search follows a limited number of forms and hops, and can miss a lower path. Of 3 candidate hops, 2 were followed to a saddle."]}, "run_times": {"this_property": ["The learned potential PET-MAD, relaxations and nudged elastic bands for a vacancy's hops (47 atoms, at least 2 paths, minima and saddles relaxed again with 287 atoms): 44 s on 16 vCPUs (Intel Xeon).", "The learned potential PET-MAD, finite-difference Hessian to precondition DFT's steps, 3 runs (47 atoms): 24 to 40 s each on 4 vCPUs, summing to 1.7 min.", "r²SCAN single point, 8 runs (47 atoms, 5×5×5 k-mesh): 64 s to 9.8 min each on 16 vCPUs, summing to 31 min.", "Together these used 8.4 vCPU-hours."]}}